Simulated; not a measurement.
{"formula": "CdZnS2", "space_group": "P-4m2", "property": "band gap", "method": {"name": "HSE06, without phonons or spin–orbit coupling, but for the values that name the coupling", "program": "dft", "known_error": "In our tests on 150 semiconductors to which it gave 1 to 4 eV, HSE06 missed the measured gap by 0.3 eV on average, and was up to about 1 eV too narrow in ionic ones."}, "structure": {"cell": {"a": 3.953, "c": 5.709}, "sites": [["Cd", "1a", 0, 0, 0], ["Zn", "1c", 0.5, 0.5, 0.5], ["S", "2g", 0, 0.5, 0.276]], "relaxed_in": "r²SCAN", "starting_structure": "a calculated one from the Materials Project"}, "values": {"band_gap_eV": 2.54, "gap_type": "direct", "valence_top_at": "Γ", "conduction_bottom_at": "Γ", "least_direct_gap_eV": 2.54, "band_gap_with_spin_orbit_eV": 2.52}, "ground_state": {"method": "r²SCAN", "program": "dft", "energy_above_hull_meV_per_atom": 20, "band_gap_eV": 1.93, "magnetic_order": "none"}, "notes_on_the_results": {"notes": ["The gap with spin–orbit coupling is HSE06's, less the 0.02 eV that the coupling takes from the gap in r²SCAN on this structure.", "The remaining notes are on the crystal's structure and ground state.", "Another structure of this formula, one built by analogy in space group I-42d, lies 12 meV per atom below the crystal."]}, "run_times": {"this_property": ["HSE06 single point (4 atoms, 108 k-points): 6 s on 16 vCPUs (AMD EPYC).", "r²SCAN+SOC single point with band energies (4 atoms, 96 k-points, with a search for the band edges): 70 s on 4 vCPUs (AMD EPYC).", "Together these used 6.3 vCPU-minutes.", "Of these, the runs added for a study of the band edges with spin–orbit coupling used 4.7 vCPU-minutes."]}}